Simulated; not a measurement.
{"material": "Al(111) on OsB₂(110) (ruthenium diboride structure)", "family": "metal films on ceramics with which they would react", "design": {"metal": "Al(111)", "substrate": "OsB2(110)"}, "interface": "Al(111) on OsB₂(110) (ruthenium diboride structure)", "metal_structure": "fcc", "model": "A clean film on a clean face, at 0 K. It is strained to a common cell with at least six of its atoms to a layer, and never to a smaller one or a multiple of that, even where the two lattices match, so it usually meets the face at many different sites. The work of adhesion is the work to part them, or twice the metal's surface energy if that is less. The contact angle follows from it by the Young–Dupré equation.", "method": "r²SCAN+rVV10 with PAW at 450 eV, in the DFT code. The learned potential PET-MAD searched for the face's reconstruction and the film's placing, and DFT relaxed the lowest that it found, with the ceramic's lower half held and the film's outer layers rigid. There is no dipole correction. Each material's crystal and surface energy, and an insulator's band edges, were calculated once beforehand, and aren't among this design's timed runs.", "check_against_measurements": {"summary": "This method failed its check. On 45 pairs that would react, changes in the work of adhesion were 1.3 J/m² from those of liquid drops, mostly read at second hand, where 0.45 was allowed and predicting none gives 0.94. Under half of the large changes had the right sign. The drops' works were divided by 0.78, for temperature. A real drop lies on the products of its reaction, while this film lies on the unreacted crystal. The angle was not scored, and the height and any barrier are unchecked.", "properties": {}}, "work_of_adhesion_J_per_m2": 2.06, "work_to_part_J_per_m2": 2.69, "work_to_part_before_sides_relax_J_per_m2": 3.01, "work_to_part_by_PET_MAD_J_per_m2": 2.16, "given_back_as_sides_relax_J_per_m2": {"film": 0.13, "ceramic": 0.19}, "contact_angle_degrees": 0, "metal_surface_energy_J_per_m2": 1.03, "ceramic_surface_energy_mean_of_both_faces_J_per_m2": 2.48, "first_layer_above_highest_ceramic_atom_angstrom": 1.81, "first_layer_to_nearest_ceramic_atom": {"Al–B": {"least_angstrom": 2.17, "mean_angstrom": 2.31, "film_atoms": 16, "film_atoms_near_the_least": 14, "near_means_within_angstrom": 0.35}, "Al–Os": {"least_angstrom": 2.59, "mean_angstrom": 2.74, "film_atoms": 16, "film_atoms_near_the_least": 12, "near_means_within_angstrom": 0.35}}, "in_the_top_angstrom_of_a_cell_of_the_bare_face": "4 B and 2 Os", "area_angstrom2": 111.7, "film_principal_strains": [0.0416, -0.0278], "angle_as_laid_between_film_shortest_in_plane_bond_and_face_shortest_repeat_degrees": 28.3, "k_mesh": [5, 2, 1], "crystals": ["OsB₂ is indexed in Pmmn, with a = 2.871 Å, b = 4.674 Å, c = 4.071 Å, as DFT relaxed it. It started from the Crystallography Open Database's entry 1510804, which PET-MAD relaxed first."], "structure_relaxed_by_PET_MAD": {"cell_angstrom": [[-5.485, 0.0, 0.0], [0.0, -20.357, 0.0], [0.0, 0.0, 28.015]], "elements": ["B", "B", "B", "B", "B", "B", "B", "B", "B", "B", "Os", "Os", "Os", "Os", "Os", "Os", "Os", "Os", "Os", "Os", "B", "B", "B", "B", "B", "B", "B", "B", "B", "B", "B", "B", "B", "B", "B", "B", "B", "B", "B", "B", "Os", "Os", "Os", "Os", "Os", "Os", "Os", "Os", "Os", "Os", "B", "B", "B", "B", "B", "B", "B", "B", "B", "B", "B", "B", "B", "B", "B", "B", "B", "B", "B", "B", "Os", "Os", "Os", "Os", "Os", "Os", "Os", "Os", "Os", "Os", "B", "B", "B", "B", "B", "B", "B", "B", "B", "B", "B", "B", "B", "B", "B", "B", "B", "B", "B", "B", "Os", "Os", "Os", "Os", "Os", "Os", "Os", "Os", "Os", "Os", "B", "B", "B", "B", "B", "B", "B", "B", "B", "B", "Al", "Al", "Al", "Al", "Al", "Al", "Al", "Al", "Al", "Al", "Al", "Al", "Al", "Al", "Al", "Al", "Al", "Al", "Al", "Al", "Al", "Al", "Al", "Al", "Al", "Al", "Al", "Al", "Al", "Al", "Al", "Al", "Al", "Al", "Al", "Al", "Al", "Al", "Al", "Al", "Al", "Al", "Al", "Al", "Al", "Al", "Al", "Al", "Al", "Al", "Al", "Al", "Al", "Al", "Al", "Al", "Al", "Al", "Al", "Al", "Al", "Al", "Al", "Al"], "positions_angstrom": [[-1.711, -14.81, 5.5], [-1.711, -10.739, 5.5], [-1.711, -6.668, 5.5], [-1.711, -2.596, 5.5], [-1.711, -18.882, 5.5], [-4.453, -13.69, 5.5], [-4.453, -9.619, 5.5], [-4.453, -5.548, 5.5], [-4.453, -1.476, 5.5], [-4.453, -17.761, 5.5], [-2.544, -12.838, 5.966], [-2.544, -8.766, 5.966], [-2.544, -4.695, 5.966], [-2.544, -0.624, 5.966], [-2.544, -16.909, 5.966], [-5.286, -15.663, 5.967], [-5.286, -11.592, 5.967], [-5.286, -7.52, 5.967], [-5.286, -3.449, 5.967], [-5.286, -19.734, 5.967], [-0.574, -13.67, 6.246], [-0.574, -9.599, 6.246], [-0.574, -5.528, 6.246], [-0.574, -1.456, 6.246], [-0.574, -17.742, 6.246], [-3.316, -14.83, 6.247], [-3.316, -10.759, 6.247], [-3.316, -6.688, 6.247], [-3.316, -2.616, 6.247], [-3.316, -18.901, 6.247], [-0.205, -14.808, 7.864], [-0.205, -10.737, 7.864], [-0.205, -6.666, 7.864], [-0.205, -2.594, 7.864], [-0.205, -18.88, 7.864], [-2.948, -13.691, 7.864], [-2.948, -9.62, 7.864], [-2.948, -5.548, 7.864], [-2.948, -1.477, 7.864], [-2.948, -17.762, 7.864], [-0.978, -12.835, 8.377], [-0.978, -8.764, 8.377], [-0.978, -4.693, 8.377], [-0.978, -0.621, 8.377], [-0.978, -16.907, 8.377], [-3.72, -15.663, 8.376], [-3.72, -11.592, 8.376], [-3.72, -7.521, 8.376], [-3.72, -3.449, 8.376], [-3.72, -19.735, 8.376], [-4.494, -13.685, 8.829], [-4.494, -9.614, 8.829], [-4.494, -5.542, 8.829], [-4.494, -1.471, 8.829], [-4.494, -17.756, 8.829], [-1.752, -14.814, 8.829], [-1.752, -10.743, 8.829], [-1.752, -6.672, 8.829], [-1.752, -2.6, 8.829], [-1.752, -18.886, 8.829], [-4.155, -14.809, 10.33], [-4.18, -10.736, 10.324], [-4.178, -6.672, 10.334], [-4.169, -2.601, 10.326], [-4.153, -18.884, 10.333], [-1.427, -13.68, 10.335], [-1.44, -9.612, 10.327], [-1.432, -5.546, 10.334], [-1.42, -1.474, 10.328], [-1.409, -17.753, 10.335], [-4.934, -12.844, 10.807], [-4.97, -8.775, 10.799], [-4.954, -4.712, 10.814], [-4.946, -0.634, 10.799], [-4.927, -16.922, 10.816], [-2.205, -15.647, 10.809], [-2.234, -11.581, 10.791], [-2.216, -7.507, 10.816], [-2.215, -3.442, 10.798], [-2.19, -19.724, 10.804], [-2.976, -13.683, 11.306], [-2.996, -9.622, 11.274], [-2.987, -5.545, 11.294], [-2.978, -1.478, 11.268], [-2.958, -17.767, 11.294], [-0.228, -14.804, 11.265], [-0.255, -10.74, 11.267], [-0.248, -6.67, 11.302], [-0.234, -2.594, 11.275], [-0.221, -18.881, 11.295], [-2.599, -14.794, 12.828], [-2.658, -10.73, 12.815], [-2.65, -6.645, 12.835], [-2.617, -2.568, 12.796], [-2.583, -18.866, 12.832], [-5.364, -13.721, 12.796], [-5.391, -9.65, 12.795], [-5.387, -5.571, 12.837], [-5.348, -1.497, 12.813], [-5.324, -17.791, 12.826], [-3.413, -12.826, 13.336], [-3.403, -8.727, 13.228], [-3.418, -4.666, 13.284], [-3.372, -0.585, 13.214], [-3.346, -16.894, 13.279], [-0.618, -15.702, 13.217], [-0.691, -11.64, 13.197], [-0.687, -7.553, 13.306], [-0.639, -3.486, 13.235], [-0.618, -19.772, 13.27], [-1.442, -13.726, 13.776], [-1.473, -9.678, 13.772], [-1.496, -5.535, 13.805], [-1.441, -1.526, 13.755], [-1.384, -17.777, 13.851], [-4.161, -14.826, 13.78], [-4.253, -10.684, 13.792], [-4.234, -6.674, 13.818], [-4.169, -2.543, 13.814], [-4.177, -18.872, 13.791], [-6.772, -0.709, 15.754], [-5.508, -18.738, 15.632], [-6.176, -6.272, 15.692], [-4.97, -3.606, 15.626], [-9.435, -1.086, 15.677], [-8.278, -18.585, 15.508], [-6.434, -10.971, 15.681], [-4.845, -8.653, 15.408], [-8.903, -5.856, 15.701], [-7.663, -3.4, 15.339], [-6.856, -16.27, 15.638], [-5.298, -13.56, 15.331], [-9.218, -11.26, 15.798], [-7.655, -8.571, 15.612], [-9.604, -16.069, 15.7], [-8.042, -13.668, 15.7], [-8.004, -1.857, 17.889], [-6.68, -19.584, 17.96], [-7.762, -6.924, 17.891], [-6.539, -4.346, 17.825], [-5.277, -1.838, 17.89], [-9.415, -19.63, 17.87], [-7.85, -12.01, 17.935], [-6.419, -9.445, 17.956], [-5.009, -6.959, 17.924], [-9.259, -4.379, 17.944], [-8.072, -17.102, 17.9], [-6.557, -14.552, 17.86], [-5.152, -12.047, 17.89], [-9.165, -9.429, 17.873], [-5.316, -17.082, 17.892], [-9.325, -14.532, 17.958], [-9.294, -2.716, 20.212], [-7.923, -0.171, 20.212], [-9.294, -7.805, 20.212], [-7.923, -5.26, 20.212], [-6.552, -2.716, 20.212], [-5.181, -0.171, 20.212], [-9.294, -12.894, 20.212], [-7.923, -10.35, 20.212], [-6.552, -7.805, 20.212], [-5.181, -5.26, 20.212], [-9.294, -17.983, 20.212], [-7.923, -15.439, 20.212], [-6.552, -12.894, 20.212], [-5.181, -10.35, 20.212], [-6.552, -17.983, 20.212], [-5.181, -15.439, 20.212], [-6.552, -1.019, 22.515], [-5.181, -18.831, 22.515], [-6.552, -6.108, 22.515], [-5.181, -3.564, 22.515], [-9.294, -1.019, 22.515], [-7.923, -18.831, 22.515], [-6.552, -11.198, 22.515], [-5.181, -8.653, 22.515], [-9.294, -6.108, 22.515], [-7.923, -3.564, 22.515], [-6.552, -16.287, 22.515], [-5.181, -13.742, 22.515], [-9.294, -11.198, 22.515], [-7.923, -8.653, 22.515], [-9.294, -16.287, 22.515], [-7.923, -13.742, 22.515]]}, "structure_relaxed_by_DFT": {"cell_angstrom": [[-5.485, 0.0, 0.0], [0.0, -20.357, 0.0], [0.0, 0.0, 28.015]], "elements": ["B", "B", "B", "B", "B", "B", "B", "B", "B", "B", "Os", "Os", "Os", "Os", "Os", "Os", "Os", "Os", "Os", "Os", "B", "B", "B", "B", "B", "B", "B", "B", "B", "B", "B", "B", "B", "B", "B", "B", "B", "B", "B", "B", "Os", "Os", "Os", "Os", "Os", "Os", "Os", "Os", "Os", "Os", "B", "B", "B", "B", "B", "B", "B", "B", "B", "B", "B", "B", "B", "B", "B", "B", "B", "B", "B", "B", "Os", "Os", "Os", "Os", "Os", "Os", "Os", "Os", "Os", "Os", "B", "B", "B", "B", "B", "B", "B", "B", "B", "B", "B", "B", "B", "B", "B", "B", "B", "B", "B", "B", "Os", "Os", "Os", "Os", "Os", "Os", "Os", "Os", "Os", "Os", "B", "B", "B", "B", "B", "B", "B", "B", "B", "B", "Al", "Al", "Al", "Al", "Al", "Al", "Al", "Al", "Al", "Al", "Al", "Al", "Al", "Al", "Al", "Al", "Al", "Al", "Al", "Al", "Al", "Al", "Al", "Al", "Al", "Al", "Al", "Al", "Al", "Al", "Al", "Al", "Al", "Al", "Al", "Al", "Al", "Al", "Al", "Al", "Al", "Al", "Al", "Al", "Al", "Al", "Al", "Al", "Al", "Al", "Al", "Al", "Al", "Al", "Al", "Al", "Al", "Al", "Al", "Al", "Al", "Al", "Al", "Al"], "positions_angstrom": [[-1.711, -14.81, 5.5], [-1.711, -10.739, 5.5], [-1.711, -6.668, 5.5], [-1.711, -2.596, 5.5], [-1.711, -18.882, 5.5], [-4.453, -13.69, 5.5], [-4.453, -9.619, 5.5], [-4.453, -5.548, 5.5], [-4.453, -1.476, 5.5], [-4.453, -17.761, 5.5], [-2.544, -12.838, 5.966], [-2.544, -8.766, 5.966], [-2.544, -4.695, 5.966], [-2.544, -0.624, 5.966], [-2.544, -16.909, 5.966], [-5.286, -15.663, 5.967], [-5.286, -11.592, 5.967], [-5.286, -7.52, 5.967], [-5.286, -3.449, 5.967], [-5.286, -19.734, 5.967], [-0.574, -13.67, 6.246], [-0.574, -9.599, 6.246], [-0.574, -5.528, 6.246], [-0.574, -1.456, 6.246], [-0.574, -17.742, 6.246], [-3.316, -14.83, 6.247], [-3.316, -10.759, 6.247], [-3.316, -6.688, 6.247], [-3.316, -2.616, 6.247], [-3.316, -18.901, 6.247], [-0.205, -14.808, 7.864], [-0.205, -10.737, 7.864], [-0.205, -6.666, 7.864], [-0.205, -2.594, 7.864], [-0.205, -18.88, 7.864], [-2.948, -13.691, 7.864], [-2.948, -9.62, 7.864], [-2.948, -5.548, 7.864], [-2.948, -1.477, 7.864], [-2.948, -17.762, 7.864], [-0.978, -12.835, 8.377], [-0.978, -8.764, 8.377], [-0.978, -4.693, 8.377], [-0.978, -0.621, 8.377], [-0.978, -16.907, 8.377], [-3.72, -15.663, 8.376], [-3.72, -11.592, 8.376], [-3.72, -7.521, 8.376], [-3.72, -3.449, 8.376], [-3.72, -19.735, 8.376], [-4.494, -13.685, 8.829], [-4.494, -9.614, 8.829], [-4.494, -5.542, 8.829], [-4.494, -1.471, 8.829], [-4.494, -17.756, 8.829], [-1.752, -14.814, 8.829], [-1.752, -10.743, 8.829], [-1.752, -6.672, 8.829], [-1.752, -2.6, 8.829], [-1.752, -18.886, 8.829], [-4.166, -14.798, 10.317], [-4.182, -10.726, 10.313], [-4.188, -6.658, 10.324], [-4.175, -2.594, 10.314], [-4.168, -18.875, 10.321], [-1.438, -13.689, 10.322], [-1.443, -9.62, 10.315], [-1.442, -5.557, 10.322], [-1.426, -1.486, 10.315], [-1.422, -17.765, 10.319], [-4.945, -12.828, 10.796], [-4.972, -8.762, 10.793], [-4.969, -4.695, 10.806], [-4.951, -0.626, 10.781], [-4.94, -16.905, 10.802], [-2.21, -15.656, 10.796], [-2.229, -11.586, 10.779], [-2.224, -7.519, 10.809], [-2.216, -3.454, 10.794], [-2.195, -19.736, 10.791], [-2.979, -13.686, 11.302], [-2.993, -9.626, 11.272], [-2.993, -5.548, 11.289], [-2.973, -1.486, 11.262], [-2.963, -17.773, 11.283], [-0.23, -14.792, 11.265], [-0.246, -10.729, 11.264], [-0.253, -6.665, 11.296], [-0.234, -2.587, 11.272], [-0.224, -18.877, 11.292], [-2.611, -14.799, 12.822], [-2.649, -10.742, 12.81], [-2.651, -6.65, 12.827], [-2.624, -2.58, 12.806], [-2.597, -18.862, 12.829], [-5.37, -13.71, 12.814], [-5.388, -9.63, 12.806], [-5.394, -5.558, 12.831], [-5.348, -1.478, 12.81], [-5.338, -17.777, 12.823], [-3.387, -12.825, 13.294], [-3.383, -8.734, 13.206], [-3.424, -4.678, 13.239], [-3.378, -0.578, 13.156], [-3.353, -16.876, 13.222], [-0.631, -15.707, 13.175], [-0.678, -11.626, 13.153], [-0.683, -7.531, 13.273], [-0.615, -3.465, 13.223], [-0.614, -19.766, 13.235], [-1.445, -13.705, 13.771], [-1.472, -9.669, 13.753], [-1.491, -5.52, 13.768], [-1.448, -1.479, 13.699], [-1.412, -17.77, 13.808], [-4.184, -14.831, 13.756], [-4.233, -10.72, 13.721], [-4.227, -6.675, 13.776], [-4.17, -2.542, 13.79], [-4.179, -18.879, 13.775], [-6.632, -0.798, 15.771], [-5.516, -18.727, 15.622], [-6.25, -6.218, 15.719], [-4.974, -3.576, 15.609], [-9.33, -1.085, 15.652], [-8.272, -18.707, 15.542], [-6.449, -10.981, 15.674], [-4.846, -8.558, 15.409], [-8.984, -5.883, 15.722], [-7.66, -3.503, 15.373], [-6.904, -16.297, 15.594], [-5.338, -13.589, 15.423], [-9.228, -11.239, 15.776], [-7.654, -8.564, 15.59], [-9.626, -16.073, 15.663], [-8.069, -13.682, 15.693], [-7.962, -1.853, 17.94], [-6.675, -19.605, 17.982], [-7.799, -6.934, 17.959], [-6.551, -4.357, 17.885], [-5.225, -1.848, 17.94], [-9.412, -19.657, 17.918], [-7.846, -12.006, 17.962], [-6.437, -9.462, 17.999], [-5.048, -6.957, 17.965], [-9.264, -4.363, 17.974], [-8.057, -17.117, 17.916], [-6.547, -14.57, 17.907], [-5.134, -12.048, 17.932], [-9.184, -9.442, 17.889], [-5.295, -17.09, 17.928], [-9.317, -14.553, 18.0], [-9.286, -2.715, 20.257], [-7.915, -0.17, 20.257], [-9.286, -7.804, 20.257], [-7.915, -5.26, 20.257], [-6.544, -2.715, 20.257], [-5.173, -0.17, 20.257], [-9.286, -12.893, 20.257], [-7.915, -10.349, 20.257], [-6.544, -7.804, 20.257], [-5.173, -5.26, 20.257], [-9.286, -17.982, 20.257], [-7.915, -15.438, 20.257], [-6.544, -12.893, 20.257], [-5.173, -10.349, 20.257], [-6.544, -17.982, 20.257], [-5.173, -15.438, 20.257], [-6.544, -1.018, 22.56], [-5.173, -18.831, 22.56], [-6.544, -6.108, 22.56], [-5.173, -3.563, 22.56], [-9.286, -1.018, 22.56], [-7.915, -18.831, 22.56], [-6.544, -11.197, 22.56], [-5.173, -8.652, 22.56], [-9.286, -6.108, 22.56], [-7.915, -3.563, 22.56], [-6.544, -16.286, 22.56], [-5.173, -13.741, 22.56], [-9.286, -11.197, 22.56], [-7.915, -8.652, 22.56], [-9.286, -16.286, 22.56], [-7.915, -13.741, 22.56]]}, "work_of_adhesion_is_capped": "The calculated work to part is larger than the metal's own work of cohesion, so the work of adhesion is the latter. The work to part is the interface's, and a margin of under about 0.1 J/m² doesn't settle which would break first.", "notes_on_the_results": {"warnings": ["By PET-MAD's energies of known phases, these two would react, by 0.22 eV an atom. This is their contact before any new phase has grown."]}, "run_times": ["search of a film's placings with PET-MAD (184 atoms): 186 s on 16 vCPUs (AMD EPYC).", "r²SCAN+rVV10 relaxation of a slab, 5 runs (64 to 184 atoms): 53 to 506 s each on 16 vCPUs (AMD EPYC, Intel Xeon)."]}